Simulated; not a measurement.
{"formula": "La2NiCu3Si4", "space_group": "P-4m2", "property": "electric field gradients and quadrupole couplings", "method": {"name": "r²SCAN", "program": "our DFT code", "known_error": "In our tests on 74 crystals, 83 quadrupole couplings of various elements lay typically 10% from the measured ones, and within 25% four times in five, though small ones can be far off."}, "notes": ["The gradients are for atoms at rest. Vzz is the tensor's principal value of largest size. A coupling is the size of eQVzz/h, for the isotope's tabulated quadrupole moment Q (Stone, IAEA, INDC(NDS)-0833, 2021). A site's number counts its element's sites in the structure's order.", "The gradient at Ni is less sure than the known error says. In our repeats of gradients over 0.3 × 10²¹ V/m² that passed our other checks, our DFT code's and VASP's sizes differed by over a quarter at 17 of 48 sites of Ni and 12 of 44 of Ir, against 4% of all others."], "caution": "Some of these results are doubtful; see the notes after them.", "values": {"sites": {"La": {"Vzz_1e21_V_per_m2": 1.88, "asymmetry": 0.72, "isotope": "139La", "quadrupole_coupling_size_MHz": 9.37, "highest_NQR_line_MHz": 1.9}, "Ni": {"Vzz_1e21_V_per_m2": -0.8, "asymmetry": 0.0, "isotope": "61Ni", "quadrupole_coupling_size_MHz": 3.13, "highest_NQR_line_MHz": 1.56}, "Cu1": {"Vzz_1e21_V_per_m2": -0.6, "asymmetry": 0.0, "Vzz_axis": "along c", "isotope": "63Cu", "quadrupole_coupling_size_MHz": 3.17, "highest_NQR_line_MHz": 1.58}, "Cu2": {"Vzz_1e21_V_per_m2": -1.05, "asymmetry": 0.0, "Vzz_axis": "along c", "isotope": "63Cu", "quadrupole_coupling_size_MHz": 5.58, "highest_NQR_line_MHz": 2.79}, "Cu3": {"Vzz_1e21_V_per_m2": -1.12, "asymmetry": 0.0, "Vzz_axis": "along c", "isotope": "63Cu", "quadrupole_coupling_size_MHz": 5.94, "highest_NQR_line_MHz": 2.97}, "Si1": {"Vzz_1e21_V_per_m2": 2.25, "asymmetry": 0.03}, "Si2": {"Vzz_1e21_V_per_m2": 2.56, "asymmetry": 0.37}}}, "structure": {"cell": {"a": 4.146, "c": 9.783}, "sites": [["La", "2g", 0, 0.5, 0.2484], ["Ni", "1a", 0, 0, 0], ["Cu", "1b", 0.5, 0.5, 0], ["Cu", "1c", 0.5, 0.5, 0.5], ["Cu", "1d", 0, 0, 0.5], ["Si", "2g", 0, 0.5, 0.6282], ["Si", "2g", 0, 0.5, 0.8809]], "relaxed_in": "r²SCAN", "starting_structure": "a guess, made by putting other elements into another crystal's structure, and relaxing or resizing it with learned potentials"}, "ground_state": {"method": "r²SCAN", "program": "our DFT code", "energy_above_hull_meV_per_atom": 6, "magnetic_order": "none"}, "notes_on_the_results": {"notes": ["At Cu1, a coarser mesh of k-points changes the gradient by 7%.", "By Löwdin's projections, Cu1's d orbitals hold 9.67 electrons, and dxy + dx²−y² − (dxz + dyz)/2 − dz² is +0.01, with z along the axis of Vzz; Cu2's d orbitals hold 9.68 electrons, and dxy + dx²−y² − (dxz + dyz)/2 − dz² is +0.02, with z along the axis of Vzz; Cu3's d orbitals hold 9.68 electrons, and dxy + dx²−y² − (dxz + dyz)/2 − dz² is +0.02, with z along the axis of Vzz. These counts move charge from anions to cations, so they compare only between sites with like neighbours, and to about 0.03 electron. A positive imbalance makes Vzz more positive, but uneven p orbitals, which aren't counted, often outweigh it.", "At La, Ni, Si1 and Si2, a coarser mesh of k-points may change the gradient by up to a quarter, or by 0.04 × 10²¹ V/m² where it is small."]}, "run_times": {"this_property": ["Our DFT code, r²SCAN single point with electric field gradients, 2 runs (10 atoms): 14 s (1,152 k-points) and 28 s (2,352 k-points) on 16 vCPUs (AMD EPYC).", "Our DFT code, r²SCAN single point (10 atoms, 576 k-points): 50 s on 4 vCPUs (AMD EPYC).", "Together these used 15 vCPU-minutes."]}}